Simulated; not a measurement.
{"formula": "AsClF2", "space_group": "Ama2", "property": "spin–orbit splittings at the band edges", "method": {"name": "r²SCAN with spin–orbit coupling", "program": "dft", "known_error": "In our tests on 11 semiconductors with no atom heavier than tellurium, r²SCAN's split-off energies were typically 5% under the measured ones (in Carrier and Wei, arXiv:cond-mat/0403409), while its gaps are usually too narrow, and its spin splittings have had only one test against measurement (Sakano et al., arXiv:1205.3005)."}, "notes": ["The bands, and so the gap, were made self-consistent with spin–orbit coupling, with no atom moved.", "Coordinates of k are in the reciprocal axes of the conventional cell.", "The remaining notes are on the crystal's structure and ground state.", "In a crystal of molecules, the gap in r²SCAN+rVV10 was typically 35 to 45% narrower than by G₀W₀ in our tests."], "caution": "The crystal's structure or ground state is in some doubt; see the notes after the results.", "values": {"r²SCAN_gap_without_the_coupling_eV": 4.7, "r²SCAN_gap_with_the_coupling_eV": 4.69, "valence_top_at": "zone-boundary point k = (0, 1, 0)", "conduction_bottom_at": "zone-boundary point k = (0, 1, 0)", "valence_spin_splitting_meV": 0, "valence_spin_splitting_coefficient_α_eV_Å": 0.05, "conduction_spin_splitting_meV": 9, "conduction_spin_splitting_coefficient_α_eV_Å": 0.12}, "structure": {"cell": {"a": 7.56, "b": 10.17, "c": 4.093}, "sites": [["As", "4b", 0.25, 0.18, 0], ["Cl", "4b", 0.25, -0.03, -0.1097], ["F", "8c", 0.0838, 0.1726, 0.2967]], "relaxed_in": "r²SCAN+rVV10", "starting_structure": "a calculated one, made by putting other elements into a structure from the Materials Project or the Crystallography Open Database and relaxing it with the learned potential PET-OMat"}, "ground_state": {"method": "r²SCAN+rVV10", "program": "dft", "energy_above_hull_meV_per_atom": 33, "magnetic_order": "none"}, "notes_on_the_results": {"notes": ["Without the coupling, the valence edge at the zone-boundary point k = (0, 1, 0) has three levels within 291 meV. With it, the second pair of levels there lies 52 meV lower than the first, and the third 296 meV lower. The closest fit to one threefold level has a split-off energy of 27 meV. That doesn't count as a value, since unrelated levels can fit so small an energy by chance.", "Without the coupling, the conduction edge isn't a threefold level that lies clear of the other bands, so it gets no split-off energy.", "Spins at the valence edge: the band's two branches lie within 1 meV of each other. Near the zone-boundary point k = (0, 1, 0) they part by 2αk, with a linear coefficient α of 0.05 eV Å along [0 1 0] and next to nothing across it. The spins keep mostly to one axis, along [1 0 0]. Their component along it makes up 100% of their squared length, with each direction of k weighted by its splitting squared. Rashba's pattern makes up 56% of the spins' squared length, with the same weights.", "Spins at the conduction edge: the band's two branches lie 8.6 meV apart. The edge lies 0.035 Å⁻¹ from the zone-boundary point k = (0, 1, 0), where time reversal makes them meet, and under 1 meV lower than the band there. Near that point they part by 2αk, with a linear coefficient α of 0.12 eV Å along [1 0 0] and next to nothing across it. The spins keep mostly to one axis, along [0 1 0]. Their component along it makes up 98% of their squared length, with each direction of k weighted by its splitting squared. Rashba's pattern makes up 38% of the spins' squared length, with the same weights.", "The remaining notes are on the crystal's structure and ground state.", "The crystal's relaxation moved far from the starting structure."]}, "run_times": {"this_property": ["r²SCAN single point, 2 runs (8 atoms): 9 s (72 k-points) and 19 s (240 k-points) on 4 vCPUs (Intel Xeon).", "r²SCAN single point with band energies, 2 runs (8 atoms, 72 k-points): 11 s (bands at 4 k-points) and 22 s (bands at 81 k-points) on 4 vCPUs (Intel Xeon).", "r²SCAN+SOC single point with band energies (8 atoms, 72 k-points, with a search for the band edges over many further k-points): 19 s on 16 vCPUs (Intel Xeon).", "Together these used 9.1 vCPU-minutes."]}}